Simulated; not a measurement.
{"title": "On amorphous HfOF₂, one Hf atom takes 2 Cl in exchange for the surface's halide", "sort": "ligand exchange", "process": "A model of a step in thermal atomic layer etching. Materials and reagents are varied systematically, so this pair needn't be a known or workable etch.", "surface": "amorphous HfOF₂. The reacting atom is one of the top Hf atoms, chosen for its bonds to F. As prepared it has 6 F as neighbours, of which 1 F is terminal. But the starting surface here is a rebuilt form that a search found, 0.24 eV below the prepared one in r²SCAN+rVV10, in which the Hf atom has moved 2.1 Å and has 6 F and 1 O as neighbours.", "notation": "Each energy is that of its equation's right side less the left, so it's negative where energy is released. What isn't in square brackets is a gas.", "series": [{"series": "On fluorides and fluorinated surfaces, a metal atom takes 2 Cl in exchange for the surface's halide", "what_changes": "the surface", "here": "amorphous HfOF₂"}, {"series": "On amorphous HfOF₂, one Hf atom takes 2 of an anionic ligand in exchange for the surface's halide", "what_changes": "the ligand", "here": "Cl"}, {"series": "On amorphous HfOF₂, one Hf atom takes one Cl after another", "what_changes": "their number", "here": 2}], "method": {"slab": "The slab is the lowest of 16 melts that were quenched within about 25 ps by the learned potential PET-MAD with D3(BJ). Both its sides were relaxed in r²SCAN+rVV10 before its lowest atoms were held. For this record DFT relaxed all but the 36 held atoms of the slab's 104 (Hf₂₆O₂₆F₅₂), in a periodic cell of 11.80 by 11.80 Å at 90° (1.39 nm²) that is 32.5 Å high.", "dft": "Plane-wave PAW DFT in our DFT code, with a cutoff of 570 eV (around which the plane waves fade out), the Γ point alone, Gaussian smearing of 0.02 eV and a dipole correction. Each gas is one molecule in a box, at the same cutoff. Structures were converged on r²SCAN+rVV10's own forces, to 0.03 eV/Å unless a doubt says otherwise, by our optimiser, in which a learned potential only chooses the next point. Each energy is then a single point with a search for lower electronic states, magnetic ones included. The values in HSE06-D3(BJ), rev-vdW-DF2, RPBE and ωB97M-V are such single points on r²SCAN+rVV10's structures, and not those methods' own minima or saddles. RPBE has no dispersion term, so can put a state that dispersion binds, as it does a large adsorbed molecule, far too high.", "search": "Each changed surface was searched with the potential PET-MAD-S 1.6, learned from r²SCAN without spin, with D3(BJ) added, in 144 to 624 relaxations from random starts, short hot dynamics, ligands placed anew and hops of anions. Only forms in which every ligand is whole and bonded to the reacting atom, and no other metal atom has moved by over 1.6 Å, were counted. Those counts include a deeper search, from new starts and with more moves of anions, for the surface with 2 Cl on its Hf atom and 2 F fewer and the surface without its Hf atom and 4 F. The vacancy was also searched without the limit on moves, which gained 0.1 eV at most. More starts were then made from these states' forms and their relatives' (with other ligands, or more or fewer, on this slab or a like one), and most were first relaxed and ranked with a second learned potential. Such a start led DFT to the given form of [the starting surface] and [the surface with 1 Cl on its Hf atom and 1 F fewer]. This record's counts and times leave out that ranking, and the starts that weren't kept. Molecules' shapes and spins were searched with the learned potential OrbMol-v2. DFT relaxed the lowest one or few of each, and its own lowest is given. A lower form may exist."}, "known_errors": ["This sort missed our check against the temperatures at which chlorosilanes and TiCl₄ begin to etch fluoride powders, which tests only an order. Over 17 cases, the energy of an atom's whole removal from one flat face in r²SCAN+rVV10 put 28 of 38 like pairs (74%) in the measured order, where the mark was 75% and chance gives 50%. Those cases rest on seven slabs, and no other ligand or sort of surface was tested.", "A search with twice the effort and another seed led DFT to a form of one of the changed surfaces over 0.1 eV lower in 11 of 46 repeated cases (by up to 1.33 eV). Those repeats were made without any deeper search. On halides, slabs with 1.5 to 2.1 times the atoms changed 12 cases' energies by 0.076 eV on average (2.1% of their mean size), and by at most 0.22. VASP, on the same structures and where it found the same total moments, changed 26 cases' energies by 0.035 eV on average (1.3% of their mean size), and by at most 0.18. A finer k-mesh changed 24 cases' energies by 0.007 eV on average (0.2% of their mean size), and by at most 0.08.", "With two or more ligands on the atom, one search alone can miss a far lower form. ", "Molecules and crystals passed our check of the changes between like cases, against measured or tabulated enthalpies, which include the vibrations that these energies lack. r²SCAN+rVV10's mean errors, with their shares of the enthalpies' mean size, were 0.17 eV (5%) for 19 sublimations of halides, 0.10 eV (9%) for 13 gaseous dimers and adducts, 0.31 eV (33%) for 9 gas reactions that each exchange two to four F for Cl (half of it from InF₃ alone) and 0.33 eV (35%) for 4 reactions that form gaseous acetylacetonates. In the first two groups its values mostly lie above the enthalpies. On r²SCAN+rVV10's structures the four shares were 4, 8, 50 and 52% in HSE06-D3(BJ); 11, 10, 39 and 46% in rev-vdW-DF2; 43, 42, 41 and 53% in RPBE; 4, 5, 35 and 24% in ωB97M-V.", "Energies are electronic ones, extrapolated to no smearing, with no zero-point, thermal or entropy terms and no spin–orbit coupling. They hold for this slab and coverage, and the slab's size wasn't varied for this case.", "These are differences between minima. No barrier was calculated, nor any decomposition of the ligands, and each gas is the one written molecule, though some would condense or form larger ones."], "doubts": ["An amorphous surface has many unlike sites, and this is one site of one small model."], "values": [{"quantity": "energy to take up the last ligand from its acid", "definition": "[the surface with 1 Cl on its Hf atom and 1 F fewer] + HCl → [the surface with 2 Cl on its Hf atom and 2 F fewer] + HF", "eV": {"r²SCAN+rVV10": 0.37, "rev-vdW-DF2": 0.25, "ωB97M-V": 0.37}}, {"quantity": "energy for the atom to leave with its ligands", "definition": "[the surface with 2 Cl on its Hf atom and 2 F fewer] → [the surface without its Hf atom and 4 F] + HfF₂Cl₂", "eV": {"r²SCAN+rVV10": 2.94, "HSE06-D3(BJ)": 2.6, "rev-vdW-DF2": 2.15, "RPBE": 0.21, "ωB97M-V": 3.05}, "agreement": "The 4 methods with dispersion agree on the sign, and span 0.90 eV, or 31% of r²SCAN+rVV10's value. RPBE, without dispersion, has the same sign as r²SCAN+rVV10."}, {"quantity": "energy for the atom to leave as its plain halide", "definition": "[the starting surface] → [the surface without its Hf atom and 4 F] + HfF₄", "eV": {"r²SCAN+rVV10": 3.19, "HSE06-D3(BJ)": 2.64, "rev-vdW-DF2": 2.25, "ωB97M-V": 3.29}}, {"quantity": "energy of the whole removal from this site", "definition": "[the starting surface] + 2 HCl → [the surface without its Hf atom and 4 F] + HfF₂Cl₂ + 2 HF", "eV": {"r²SCAN+rVV10": 3.56, "HSE06-D3(BJ)": 2.89, "rev-vdW-DF2": 2.67, "ωB97M-V": 3.65}}, {"quantity": "energy to take up the last ligand from another reagent", "definition": "[the surface with 1 Cl on its Hf atom and 1 F fewer] + SiCl₄ → [the surface with 2 Cl on its Hf atom and 2 F fewer] + SiFCl₃", "eV": {"r²SCAN+rVV10": -0.17, "HSE06-D3(BJ)": -0.29, "ωB97M-V": -0.16}}, {"quantity": "energy of the whole removal from this site by that reagent", "definition": "[the starting surface] + 2 SiCl₄ → [the surface without its Hf atom and 4 F] + HfF₂Cl₂ + 2 SiFCl₃", "eV": {"r²SCAN+rVV10": 2.47, "HSE06-D3(BJ)": 2.02, "rev-vdW-DF2": 1.71, "ωB97M-V": 2.61}}], "notes": ["With 2 Cl, 1 of the surface's own F has gone to a new site, and that state's energy includes this, on which the methods can differ much."], "states": {"about": "All of these are r²SCAN+rVV10's, unless a key names another method. An atom's number is its place in the cell, and a bonded neighbour is any atom within about 1.3 times the sum of the covalent radii. A slab's gap and edges are those of the whole thin slab at its k-points, surface states and underside included, so they aren't the material's own. Where a molecule has no bound empty level, its LUMO is a state of its box. The dipole is the whole cell's, and is positive where its positive end is on top. Numbers differ from state to state. Positions are those of the reacting atom, its ligands and their bonded neighbours, or of the atoms around a vacancy, with the vacuum along +z.", "each": [{"state": "the starting surface", "formula": "Hf₂₆O₂₆F₅₂", "other_starts_relaxed_by_dft_lie_higher_by_eV": [0.24], "bonded_neighbours_Å": {"Hf59": "F48 1.88, F13 2.02, F25 2.12, F28 2.12, F46 2.13, F42 2.18, O89 2.20"}, "bonds_that_tie_it_to_the_surface_Å": {"Hf59": [2.02, 2.12, 2.12, 2.13, 2.18, 2.2]}, "bader_charges_e": {"Hf59": 2.86}, "gap_eV": {"r²SCAN+rVV10": 4.99, "HSE06-D3(BJ)": 6.2}, "band_edges_from_the_vacuum_eV": {"r²SCAN+rVV10": {"highest_filled": -8.75, "lowest_empty": -3.75}, "HSE06-D3(BJ)": {"highest_filled": -9.54, "lowest_empty": -3.34}}, "dipole_e_Å": -0.16, "positions_Å": "F13 4.50 -0.51 15.27; F25 7.27 -3.07 15.65; F28 6.74 0.88 15.06; F42 4.94 -2.58 16.37; F46 8.11 -1.32 14.35; F48 6.92 -0.79 17.37; Hf59 6.40 -1.14 15.60; O89 5.67 -2.30 13.86"}, {"state": "the surface with 1 Cl on its Hf atom and 1 F fewer", "formula": "Hf₂₆O₂₆ClF₅₁", "other_starts_relaxed_by_dft_lie_higher_by_eV": [0.26, 0.29, 0.39, 0.59], "bonded_neighbours_Å": {"Hf58": "F13 2.02, F25 2.12, F28 2.12, F45 2.13, F47 2.18, O88 2.19, Cl104 2.32"}, "bonds_that_tie_it_to_the_surface_Å": {"Hf58": [2.02, 2.12, 2.12, 2.13, 2.18, 2.19]}, "ligands'_bonds_to_metal_atoms_Å": ["Cl: Cl104–Hf58 2.32"], "rise_from_its_starting_place_Å": 0.01, "bader_charges_e": {"Hf58": 2.77, "Cl104": -0.6}, "gap_eV": {"r²SCAN+rVV10": 4.99, "HSE06-D3(BJ)": 6.17}, "dipole_e_Å": -0.16}, {"state": "the surface with 2 Cl on its Hf atom and 2 F fewer", "formula": "Hf₂₆O₂₆Cl₂F₅₀", "other_starts_relaxed_by_dft_lie_higher_by_eV": [0.04, 0.19, 0.28, 0.29, 0.51], "bonded_neighbours_Å": {"Hf57": "F25 1.98, F11 2.03, F47 2.08, O87 2.15, Cl104 2.32, Cl103 2.59"}, "bonds_that_tie_it_to_the_surface_Å": {"Hf57": [1.98, 2.03, 2.08, 2.15]}, "ligands'_bonds_to_metal_atoms_Å": ["Cl: Cl103–Hf51 2.58, Cl103–Hf57 2.59", "Cl: Cl104–Hf57 2.32"], "rise_from_its_starting_place_Å": 0.02, "bader_charges_e": {"Hf57": 2.71, "Cl103": -0.66, "Cl104": -0.59, "sum over the ligands": -1.25}, "gap_eV": {"r²SCAN+rVV10": 5.02, "HSE06-D3(BJ)": 6.23}, "band_edges_from_the_vacuum_eV": {"r²SCAN+rVV10": {"highest_filled": -8.76, "lowest_empty": -3.75}, "HSE06-D3(BJ)": {"highest_filled": -9.58, "lowest_empty": -3.36}}, "dipole_e_Å": -0.2, "positions_Å": "F11 6.75 0.94 15.03; F25 4.44 -0.56 15.42; F47 8.12 -1.81 14.88; Hf51 3.64 -2.59 14.76; Hf57 6.37 -0.97 15.61; O87 5.77 -2.25 13.99; Cl103 5.24 -3.01 16.74; Cl104 7.25 -0.54 17.72"}, {"state": "HCl", "formula": "HCl", "bonded_neighbours_Å": {"H1": "Cl2 1.28"}, "bader_charges_e": {"H1": 0.29, "Cl2": -0.29}}, {"state": "HF", "formula": "HF", "bonded_neighbours_Å": {"H1": "F2 0.92"}, "bader_charges_e": {"H1": 0.72, "F2": -0.72}}, {"state": "the surface without its Hf atom and 4 F", "formula": "Hf₂₅O₂₆F₄₈", "other_starts_relaxed_by_dft_lie_higher_by_eV": [0.02, 0.18, 0.25, 0.31], "bonded_neighbours_Å": {"O84": "Hf52 2.00, Hf49 2.10, Hf50 2.25", "F23": "Hf49 1.91", "Hf52": "F45 1.90, F11 2.25, O84 2.00, O91 2.01, O81 2.18, O86 2.30", "F26": "Hf61 1.88", "Hf49": "F23 1.91, F5 2.12, O99 2.01, O85 2.07, O84 2.10, O98 2.19", "Hf61": "F26 1.88, F47 2.04, F34 2.06, F6 2.07, F33 2.09, F9 2.13, F17 2.20", "F44": "Hf70 1.89", "Hf54": "O81 2.01, O96 2.01, O99 2.02, O94 2.08, F24 2.04, F36 2.16"}, "gap_eV": {"r²SCAN+rVV10": 5.14, "HSE06-D3(BJ)": 6.32}, "positions_Å": "F23 4.69 -2.60 16.43; F26 7.35 1.70 15.04; F44 -0.54 -2.48 16.90; Hf49 3.75 -2.59 14.77; Hf52 7.45 -3.10 13.52; Hf54 4.78 -5.40 12.50; Hf61 6.44 1.83 13.40; O84 5.61 -2.37 13.82"}, {"state": "HfF₂Cl₂", "formula": "HfCl₂F₂", "bonded_neighbours_Å": {"Hf1": "F3 1.87, F2 1.87, Cl5 2.31, Cl4 2.31"}, "bader_charges_e": {"Hf1": 2.6, "F2": -0.68, "F3": -0.68, "Cl4": -0.62, "Cl5": -0.62}, "homo_lumo_gap_eV": {"r²SCAN+rVV10": 6.49, "HSE06-D3(BJ)": 7.46}, "positions_Å": "Hf1 7.90 8.15 7.96; F2 6.96 9.29 6.81; F3 6.66 7.28 9.06; Cl4 9.34 9.41 9.27; Cl5 9.07 6.59 6.72"}, {"state": "HfF₄", "formula": "HfF₄", "bonded_neighbours_Å": {"Hf1": "F5 1.89, F2 1.89, F4 1.89, F3 1.89"}, "bader_charges_e": {"Hf1": 2.78, "F5": -0.69}}, {"state": "SiCl₄", "formula": "SiCl₄", "bonded_neighbours_Å": {"Si1": "Cl3 2.02, Cl2 2.02, Cl5 2.02, Cl4 2.02"}, "bader_charges_e": {"Si1": 3.03, "Cl5": -0.76}}, {"state": "SiFCl₃", "formula": "SiCl₃F", "bonded_neighbours_Å": {"Si1": "F2 1.57, Cl3 2.01, Cl4 2.01, Cl5 2.01"}, "bader_charges_e": {"Si1": 3.14, "F2": -0.86, "Cl5": -0.76}}]}, "run_times": ["r²SCAN+rVV10 relaxation in our DFT code, with the learned potential PET-MAD choosing the steps, 25 runs (99 to 104 atoms): 48 to 323 s each on 16 vCPUs (AMD EPYC, AMD EPYC 9755, Intel Xeon, Intel Xeon 6975P-C).", "r²SCAN+rVV10 single point in our DFT code, with a search for lower electronic states, 25 runs (99 to 104 atoms): 112 to 876 s each on 16 vCPUs (AMD EPYC, AMD EPYC 9755, Intel Xeon).", "search for low forms with the learned potential PET-MAD and D3(BJ), 7 runs (99 to 104 atoms): 756 to 4,129 s each on 16 vCPUs (AMD EPYC).", "search for low forms with the learned potential PET-MAD and D3(BJ) (104 atoms): 1,740 s on 32 vCPUs (AMD EPYC).", "rev-vdW-DF2 single point in our DFT code, with a search for lower electronic states, 5 runs (99 to 104 atoms): 53 to 156 s each on 16 vCPUs (AMD EPYC, AMD EPYC 9755).", "RPBE single point in our DFT code, with a search for lower electronic states, 5 runs (99 to 104 atoms): 50 to 140 s each on 16 vCPUs (AMD EPYC, AMD EPYC 9755, Intel Xeon).", "HSE06-D3(BJ) single point in our DFT code, with a search for lower electronic states, 2 runs (104 atoms): 24 s each on one H100.", "ωB97M-V single point in our DFT code, with a search for lower electronic states, 2 runs (104 atoms): 55 to 65 s each on one H100.", "HSE06-D3(BJ) single point in our DFT code, with a search for lower electronic states, 3 runs (99 to 104 atoms): 599 to 1,397 s each on 16 vCPUs (AMD EPYC, AMD EPYC 9755, Intel Xeon).", "ωB97M-V single point in our DFT code, with a search for lower electronic states, 3 runs (99 to 104 atoms): 1,665 to 2,067 s each on 16 vCPUs (AMD EPYC).", "search for a molecule's low forms with the learned potential OrbMol-v2, 6 runs (2 to 5 atoms): 9 to 19 s each on 8 vCPUs (AMD EPYC, Intel Xeon).", "r²SCAN+rVV10 relaxation of a molecule in our DFT code, with the learned potential OrbMol-v2 choosing the steps, 6 runs (2 to 5 atoms): 12 to 21 s each on 16 vCPUs (AMD EPYC).", "r²SCAN+rVV10 single point of a molecule in our DFT code, with a search for lower electronic states, 6 runs (2 to 5 atoms): 31 to 67 s each on 8 vCPUs (AMD EPYC).", "rev-vdW-DF2 single point of a molecule in our DFT code, with a search for lower electronic states, 6 runs (2 to 5 atoms): 18 to 26 s each on 8 vCPUs (AMD EPYC).", "RPBE single point of a molecule in our DFT code, with a search for lower electronic states, 6 runs (2 to 5 atoms): 9 to 17 s each on 8 vCPUs (AMD EPYC).", "HSE06-D3(BJ) single point of a molecule in our DFT code, with a search for lower electronic states, 4 runs (2 to 5 atoms): 17 to 28 s each on 8 vCPUs (AMD EPYC).", "ωB97M-V single point of a molecule in our DFT code, with a search for lower electronic states, 4 runs (2 to 5 atoms): 60 to 99 s each on 8 vCPUs (AMD EPYC).", "HSE06-D3(BJ) single point of a molecule in our DFT code, with a search for lower electronic states (5 atoms): 11 s on one H100.", "ωB97M-V single point of a molecule in our DFT code, with a search for lower electronic states (5 atoms): 23 s on one H200.", "HSE06-D3(BJ) single point of a molecule in our DFT code, with a search for lower electronic states (5 atoms): 11 s on one H200.", "ωB97M-V single point of a molecule in our DFT code, with a search for lower electronic states (5 atoms): 17 s on one H100."]}